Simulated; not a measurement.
{"formula": "C8H6CdCl2N4", "space_group": "Cmcm", "property": "large polarons", "method": {"name": "r²SCAN+rVV10, by Fröhlich's model and Feynman's solution of it, from the band masses, the Born charges and the vibrations at Γ, with the response to a field in r²SCAN", "program": "dft", "known_error": "In our tests on six simple semiconductors and halides, the electrons' coupling lay within 20% of the value that follows from measurements in five (listed by Devreese, arXiv:cond-mat/0004497) and was half of it in CuCl (whose measured phonon we took from memory), and holes, edges of d or f bands and compounds of Pb, Bi or Po weren't tested."}, "notes": ["Masses are in electron masses, at the polar phonons' energy from each band edge, and α is the Fröhlich coupling. The model leaves out short-range forces, which can trap a carrier whatever its α.", "The remaining notes are on the crystal's structure and ground state.", "The gap in r²SCAN+rVV10 is typically 20 to 30% too narrow, by our tests."], "caution": "Some of these results are doubtful; see the notes after them.", "values": {"electron_frohlich_coupling": null, "electron_polaron_binding_meV": null, "electron_polaron_mass_m_e": null, "hole_frohlich_coupling": null, "hole_polaron_binding_meV": null, "hole_polaron_mass_m_e": null, "mean_longitudinal_polar_phonon_meV": null}, "structure": {"cell": {"a": 11.688, "b": 11.552, "c": 7.421}, "sites": [["Cd", "4c", 0, 0.0103, 0.25], ["C", "8g", 0.063, 0.4893, 0.25], ["C", "8g", 0.1269, 0.3881, 0.25], ["C", "8g", 0.1262, 0.5929, 0.25], ["C", "8g", 0.2452, 0.3984, 0.25], ["N", "8g", 0.2015, 0, 0.25], ["N", "8g", 0.2394, 0.5982, 0.25], ["H", "8g", 0.0844, 0.6766, 0.25], ["H", "8g", 0.0894, 0.3025, 0.25], ["H", "8g", 0.2003, 0.8229, 0.25], ["Cl", "8f", 0, 0.161, 0.5091]], "relaxed_in": "r²SCAN+rVV10", "starting_structure": "a measured one from the Crystallography Open Database"}, "ground_state": {"method": "r²SCAN+rVV10", "program": "dft", "energy_above_hull_meV_per_atom": 308, "magnetic_order": "none"}, "notes_on_the_results": {"notes": ["A vibration at Γ is too near zero to tell whether the crystal would distort. It lies at 46i cm⁻¹, and its kinetic energy is 55% C, 26% N and 18% H.", "ε∞ is 3.17. What follows is for the undistorted crystal, and leaves out any vibration that stays imaginary with the long wave's own field. By the others, 1/ε∞ − 1/ε₀, as a mean over directions, is 0.105. The longitudinal polar modes that screen most lie between 15 and 30 meV. Of all this, only ε∞ counts as a value.", "Electrons, at Γ: the conductivity mass is 3.5, and α uses ⟨√m⟩² = 4.2. Summed over the polar modes, α is 4.87, and with a mean phonon of 25 meV the length √(ħ/2mω) is 6.0 Å. The polaron is bound by 132 meV, and its mass is 24. With the band's anisotropy, the coupling is taken to add to the polaron's mass as α = 6.00 would in a round band. By direction and band, the masses run from about 1.9 to 13 or more, so one mass stands for them only roughly. The polaron's mass is unsure, since at so strong a coupling it rises steeply with any error in α, and the carrier may trap itself. None of these numbers for the electrons counts as a value, since the crystal may distort.", "Holes, at Γ: the conductivity mass is 3.9, and α uses ⟨√m⟩² = 5.0. Summed over the polar modes, α is 5.63, and with a mean phonon of 26 meV the length √(ħ/2mω) is 5.4 Å. The polaron is bound by 162 meV, and its mass is 90. With the band's anisotropy, the coupling is taken to add to the polaron's mass as α = 7.58 would in a round band. By direction and band, the masses run from about 1.5 to 12 or more, so one mass stands for them only roughly. The polaron's binding and mass are unsure, since so strongly coupled a carrier may well trap itself and hop, which a large polaron's model doesn't describe. None of these numbers for the holes counts as a value, since the crystal may distort."]}, "run_times": {"this_property": ["r²SCAN+rVV10 finite-difference Γ-point phonons with their ground state (42 atoms, 32 k-points): 8.6 min on 16 vCPUs (Intel Xeon).", "r²SCAN DFPT permittivity and Born charges with their ground state (42 atoms, 32 k-points, further k-points of its own for the field's response): 36 s on 16 vCPUs (Intel Xeon).", "r²SCAN+rVV10 single point with band energies (42 atoms, 3×3×3 k-mesh, bands at 56 k-points): 20 s on 16 vCPUs (Intel Xeon).", "Together these used 2.6 vCPU-hours."]}}